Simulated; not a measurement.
{"formula": "Ba4YbRu3O12", "space_group": "Cm", "property": "lattice thermal conductivity", "of": {"temperature_K": 300}, "method": {"name": "the phonons' Boltzmann equation with three-phonon, four-phonon and isotope scattering but none by electrons or spins, and wave-like tunnelling between branches, on forces from r²SCAN", "program": "The DFT code, phono3py 4.13 and FourPhonon 1.3, with our own scripts for the force constants", "known_error": "In our test of r²SCAN near 300 K on 44 crystals that are bonded in three dimensions, it lay typically 13% above single crystals' measured values and 50% above polycrystals', and one in ten was off by a factor of 2. None of those was a metal or a magnet, or held hydrogen."}, "notes": ["The crystal is taken as perfectly ordered, and any mixing of its elements on one kind of site, as in a solid solution, would usually lower the conductivity, and greatly if their masses differ widely.", "The conductivity is a mean over directions, for the perfect lattice as it is at 0 K, whether or not that survives to this temperature.", "The force constants were fitted to the forces in 68 randomly displaced supercells, without the long-range forces of Born charges, which need a gap.", "The forces are those of the antiferromagnetic state that was calculated, at 0 K. Heat that the spins carry is left out, and so is their scattering of phonons. That scattering would lower the lattice's part, above all where the spins are disordered.", "In r²SCAN the crystal has no gap, or one of under 0.1 eV. Heat that electrons carry, which is most of a good metal's, is left out, and so is their scattering of phonons. In our test, InAs, InSb and black phosphorus, whose calculated gaps are under 0.1 eV, came within 13% of their measured conductivities. Cu, TiC and θ-TaN came within 15% of the lattice's part in published calculations that have that scattering, but W was 4 times as high. Al was about 2 to 3.5 times as high as published even without it. TiN, HfN, TaC and NbC, which were checked for their high values, were 4 to 9 times as high as published lattice parts.", "The strongest bonds set the cubic forces' share, which says little of a loosely held atom.", "The carriers' medians are weighted by the heat that each mode carries, and that of the free path needn't be the product of the other two. These medians follow whichever modes still carry the heat, so more scattering can raise them.", "Branches are counted from the lowest at each wavevector.", "The phonons' mesh has 350 wavevectors, and a listed mode's share of the heat is that of all its equivalent wavevectors together. The modes nearest Γ also stand for the longer waves that the mesh misses, so their shares, and those of the lowest frequencies, depend on the mesh.", "Tunnelling between branches is in the conductivity, and is left out of the shares of the heat and of the medians.", "An element's sites are numbered in the order in which the structure lists them.", "The heat capacity and the diffusivity too are the vibrations' alone.", "The supercells' electrons are smeared by 0.2 eV, which weakens any anomaly that comes from the Fermi surface.", "Wavevectors q are in the reciprocal axes of the conventional cell.", "The values leave out spin–orbit coupling.", "The remaining notes are on the crystal's structure and ground state.", "The crystal's structure is within 0.1 Å of space group C2/m.", "r²SCAN binds trivalent Yb too weakly, by about 0.6 eV for each Yb atom beyond its usual error, and divalent YbCl₂ by 0.4, in our tests against measurement. It also puts Yb's filled 4f levels too high, which narrows the gap of a compound of divalent Yb or closes it.", "Beside the open 4f shell of trivalent Ce, Eu or Yb, the gap in r²SCAN usually opens at the 4f levels, and was 4 to 8 times too narrow in our tests on five oxides.", "The magnetic orders were compared without spin–orbit coupling, which is strong on Ru, and can change which is lowest.", "r²SCAN can choose the wrong magnetic order, or give one to a crystal that really has none."], "caution": "Some of these results are doubtful; see the notes after them.", "values": {"conductivity_W_per_m_K": 2.1, "conductivity_by_axis_W_per_m_K": {"a": 2.1, "b": 2.0, "c": 2.0}, "isotopically_pure_conductivity_W_per_m_K": 2.1, "conductivity_in_100_nm_grains_W_per_m_K": 1.7, "conductivity_by_axis_within_one_100_nm_grain_W_per_m_K": {"a": 1.8, "b": 1.7, "c": 1.7}, "frequency_below_which_heat_is_carried_in_100_nm_grains_cm-1": {"50%": 58, "90%": 195}, "percent_of_heat_by_the_lowest_three_branches_in_100_nm_grains": 54, "lattice_thermal_diffusivity_mm2_per_s": 0.87, "isochoric_heat_capacity_MJ_per_m3_K": 2.37, "heat_carriers": {"median_free_path_nm": 14, "median_speed_km_per_s": 2.3, "median_lifetime_ps": 6.0, "percent_of_heat_capacity_that_carries_half_the_heat": 0.97}, "frequency_below_which_heat_is_carried_cm-1": {"50%": 52, "90%": 175}, "percent_of_heat_by_frequency_cm-1": {"0 to 50": 47, "50 to 100": 25, "100 to 150": 15, "150 to 200": 6, "200 to 250": 2, "250 to 300": 1, "over 300": 4}, "percent_of_heat_by_branch": {"1": 18, "2": 22, "3": 22, "4": 2, "5": 3, "6": 1, "7 to 60": 32}, "modes_that_carry_the_most_heat": [{"branch": 3, "at": "q = (0, 0, 1/5)", "equivalent_wavevectors": 2, "frequency_cm-1": 37, "speed_km_per_s": 4.8, "lifetime_ps": 24, "percent_of_heat": 4.2}, {"branch": 3, "at": "q = (0, 1/7, 0)", "equivalent_wavevectors": 2, "frequency_cm-1": 41, "speed_km_per_s": 4.6, "lifetime_ps": 15, "percent_of_heat": 3.2}, {"branch": 3, "at": "q = (1/5, 0, 0)", "equivalent_wavevectors": 2, "frequency_cm-1": 36, "speed_km_per_s": 4.9, "lifetime_ps": 16, "percent_of_heat": 3.0}, {"branch": 3, "at": "q = (1/5, 1/7, 0)", "equivalent_wavevectors": 4, "frequency_cm-1": 52, "speed_km_per_s": 4.1, "lifetime_ps": 10, "percent_of_heat": 2.6}, {"branch": 3, "at": "q = (1/5, 0, −1/5)", "equivalent_wavevectors": 2, "frequency_cm-1": 36, "speed_km_per_s": 4.4, "lifetime_ps": 12, "percent_of_heat": 1.9}, {"branch": 2, "at": "q = (0, 1/7, 1/5)", "equivalent_wavevectors": 4, "frequency_cm-1": 31, "speed_km_per_s": 2.7, "lifetime_ps": 15, "percent_of_heat": 1.8}, {"branch": 2, "at": "q = (0, 1/7, 0)", "equivalent_wavevectors": 2, "frequency_cm-1": 22, "speed_km_per_s": 2.7, "lifetime_ps": 24, "percent_of_heat": 1.8}, {"branch": 3, "at": "q = (0, 1/7, 1/5)", "equivalent_wavevectors": 4, "frequency_cm-1": 50, "speed_km_per_s": 4.2, "lifetime_ps": 6.1, "percent_of_heat": 1.7}], "heat_capacity_weighted_anharmonic_linewidth_percent_of_frequency": 2.3, "cubic_forces_at_classical_thermal_displacements_percent_of_harmonic": 17, "four_phonon_percent_of_heat_carrying_phonons_scattering": 11, "tunnelling_percent_of_conductivity": 17}, "structure": {"cell": {"a": 10.154, "b": 5.889, "c": 10.242, "beta": 109.96}, "sites": [["Ba", "2a", 0, 0, 0], ["Ba", "2a", 0.1534, 0, 0.4643], ["Ba", "2a", 0.4137, 0, 0.2434], ["Ba", "2a", 0.567, 0, 0.7117], ["Yb", "2a", 0.2835, 0, 0.8555], ["Ru", "2a", 0.6986, 0, 0.0936], ["Ru", "2a", 0.7832, 0, 0.3539], ["Ru", "2a", 0.8682, 0, 0.6173], ["O", "2a", 0.0603, 0, 0.7343], ["O", "2a", 0.5062, 0, 0.9759], ["O", "2a", 0.6691, 0, 0.4764], ["O", "2a", 0.9002, 0, 0.2337], ["O", "4b", 0.1606, 0.2664, 0.2227], ["O", "4b", 0.2483, 0.262, 0.9901], ["O", "4b", 0.3186, 0.2631, 0.721], ["O", "4b", 0.4033, 0.2661, 0.4875]], "relaxed_in": "r²SCAN", "starting_structure": "a guess, made by putting other elements into another crystal's structure, and relaxing or resizing it with learned potentials"}, "ground_state": {"method": "r²SCAN", "program": "dft", "energy_above_hull_meV_per_atom": 0, "magnetic_order": "antiferromagnetic"}, "notes_on_the_results": {"notes": ["The conductivity would be 12% higher without four-phonon scattering, and 1% lower in the relaxation-time approximation.", "Our own correction for the longest sound waves, which phono3py's mesh samples poorly, gives 12% of the conductivity.", "The grains' walls are taken to scatter every phonon. The conductivity in grains includes 0.35 W/(m K) of tunnelling, which was calculated again with the walls' scattering added to the modes' widths. The values by axis within one grain include tunnelling.", "Tunnelling isn't calculated again for the mean values without four-phonon scattering and with one isotope of each element, but is held at 0.34 W/(m K).", "By the fitted force constants, the lowest optical mode at Γ is 63 cm⁻¹, moving the atoms mostly along b, with 48% of its kinetic energy on O (19% on O7 and 15% on O6), 33% on Ba (14% on Ba4) and 19% on Ru (11% on Ru3); and the lowest mode of the waves that double the cell, at q = (0, 0, 1/2), is 29 cm⁻¹, moving the atoms mostly along a, with 33% of its kinetic energy on Ba (15% on Ba1 and 15% on Ba4), 24% on Yb, 23% on O and 21% on Ru (11% on Ru1). Under 40 cm⁻¹ the fit can be off by tens of cm⁻¹, and can hide a weak instability. A mode can be low because its atoms are heavy, so these shares needn't show which atom is held most loosely.", "The fitted force constants give no imaginary phonon.", "Its stability wasn't tested further by a spectrum from frozen waves.", "The remaining notes are on the crystal's structure and ground state.", "The crystal's relaxation began in space group R-3m with 20 atoms in the primitive cell, and didn't keep that symmetry.", "The ground state's band edges weren't searched for again with spin–orbit coupling, so its gap with that may be too wide."]}, "run_times": {"this_property": ["Drawing of randomly displaced supercells: 4 s on 4 vCPUs (AMD EPYC).", "r²SCAN single point, 68 runs (spin-polarised): from 2.4 min (120 atoms, 12 k-points) to 33 min (200 atoms, 12 k-points) on 16 vCPUs, summing to 17 h.", "r²SCAN single point, 6 runs (spin-polarised): from 7.8 min (160 atoms, 18 k-points) to 28 min (200 atoms, 32 k-points) on 32 vCPUs (Intel Xeon), summing to 1.8 h.", "phono3py and FourPhonon, phonon Boltzmann transport with three-phonon scattering and randomly sampled four-phonon processes, after a fit of force constants to given forces (20 atoms, 350 three-phonon q-points): 16 min on 16 vCPUs (AMD EPYC).", "Together these used 327 vCPU-hours."]}}